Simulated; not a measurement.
{"formula": "ZrSe2", "space_group": "R-3m", "property": "one free layer's structure and bands, and the energy to peel it off the crystal", "method": {"name": "r²SCAN+rVV10, with HSE06 for the gap that is marked so", "program": "dft", "known_error": "In our tests its exfoliation energies lay within the wide scatter of measurements for three crystals and 35% under the one measurement for a fourth, the gaps of 11 monolayers were on average a fifth narrower than tunnelling spectra give on a substrate (which itself narrows them), and the ionisation energies of three dichalcogenides were within 0.15 eV of the usual values on a substrate, so that with the narrow gaps their affinities came out 0.4 to 0.6 eV too large, while wide-gap BN's ionisation energy was 1.5 eV too small. Those tests were all without HSE06."}, "notes": ["The layer's values leave out spin–orbit coupling.", "The shortest contact between the crystal's layers is Se–Se.", "The layer was relaxed with about 14 Å of vacuum between its images, keeping its symmetry, and wasn't tested for distortions or unstable vibrations. Its cell is converged to about 0.3% by its stress, with any steps made between relaxations in fixed cells.", "The space group and the ground state are the bulk crystal's, as are the sizes of the errors in the later notes, though their warnings about the method hold for the layer too."], "caution": "Some of these results are doubtful; see the notes after them.", "values": {"exfoliation_energy_meV_per_Å2": 16.6, "exfoliation_energy_meV_per_atom": 69, "exfoliation_energy_from_a_better_stacking_meV_per_Å2": 19.0, "layer_band_gap_eV": 0.83, "layer_gap_is_direct": false, "layer_least_direct_gap_eV": 1.43, "layer_valence_top_at": "Γ", "layer_conduction_bottom_at": "M", "layer_band_gap_hse06_eV": 1.19, "layer_ionisation_energy_eV": 5.98, "layer_electron_affinity_eV": 5.15, "layer_magnetic_order": "none", "layer_thickness_between_outermost_nuclei_Å": 3.13, "layer_strain_when_freed_percent": 0.0, "layer_spacing_in_the_crystal_Å": 6.35, "shortest_contact_between_layers_Å": 3.89}, "structure": {"free_layer": {"layer_group_in_its_standard_setting": "p-3m1", "cell": {"a": 3.792, "b": 3.792, "gamma": 120.0}, "columns": ["element", "x", "y", "height_Å"], "atoms": [["Zr", 0.0, 0.0, 0.0], ["Se", 0.3333, 0.6667, -1.567], ["Se", 0.6667, 0.3333, 1.567]], "relaxed_in": "r²SCAN+rVV10"}, "bulk_crystal": {"cell": {"a": 3.792, "c": 19.047}, "sites": [["Zr", "3a", 0, 0, 0], ["Se", "6c", 0, 0, 0.2511]], "relaxed_in": "r²SCAN+rVV10", "starting_structure": "a calculated one from the Alexandria database"}}, "ground_state": {"method": "r²SCAN+rVV10", "program": "dft", "energy_above_hull_meV_per_atom": 10, "magnetic_order": "none"}, "notes_on_the_results": {"notes": ["By an estimate from runs of rigid layers, the crystal would gain 2.5 meV/Å² by sliding its layers to another stacking.", "Where the edges lie is less sure than the gap, since other valleys may come close.", "In HSE06, by the DFT code, at the same positions and without spin–orbit coupling, the layer's gap is 1.19 eV, indirect by 0.69 eV. The crystal's gap in HSE06 is 0.89 eV.", "The remaining notes are on the crystal's structure and ground state.", "The crystal lies 10 meV per atom above another structure of this formula, one from the Materials Project in space group P-3m1.", "At its size, the gap in r²SCAN+rVV10 is typically 20 to 40% too narrow, by our tests, and can be under half the real one."]}, "run_times": {"this_property": ["r²SCAN+rVV10 single point, 6 runs (3 atoms): from 6 s (64 k-points, cell with vacuum) to 10 s (384 k-points) on 4 vCPUs, summing to 43 s.", "r²SCAN+rVV10 relaxation in a fixed cell, 2 runs (3 atoms, 64 k-points, cell with vacuum): 7 s (2 steps) and 7 s (4 steps) on 4 vCPUs (Intel Xeon).", "r²SCAN+rVV10 single point with band energies, 2 runs (3 atoms, 64 k-points, cell with vacuum): 8 s (bands at 39 k-points) and 9 s (bands at 95 k-points) on 4 vCPUs (AMD EPYC).", "HSE06 single point with band energies, 2 runs (3 atoms): 9 s (196 k-points, bands at 2 k-points) and 13 s (98 k-points, bands at 1 k-point, cell with vacuum) on 16 vCPUs (AMD EPYC).", "Together these used 11 vCPU-minutes."]}}